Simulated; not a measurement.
{"formula": "CeZrGe2O8", "space_group": "I-4m2", "property": "Bader charges", "method": {"name": "r²SCAN, with Bader's analysis of the density", "program": "our DFT code", "known_error": "In our tests on over 100 crystals, our DFT code's and VASP's mean charges of an element differed by 0.01 e in the median, and by about 0.3 e at most, in perchlorates, where our DFT code's match a calculation with all the electrons."}, "notes": ["A Bader charge is not an oxidation state: in a salt it's usually smaller, and in an alloy it also counts how the atoms share the space.", "Our own script averages the atoms' charges, and gives any maximum of the density on a bond between two like atoms of a non-metal or metalloid to those atoms.", "The remaining notes are on the crystal's structure and ground state.", "The gap in r²SCAN is typically 20 to 30% too narrow, by our tests."], "structure": {"cell": {"a": 6.901, "c": 6.37}, "sites": [["Ce", "2a", 0, 0, 0], ["Zr", "2c", 0, 0.5, 0.25], ["Ge", "2b", 0, 0, 0.5], ["Ge", "2d", 0, 0.5, 0.75], ["O", "8i", 0.1933, 0, 0.679], ["O", "8i", 0.3208, 0, 0.0568]], "relaxed_in": "r²SCAN", "starting_structure": "a calculated one from the Alexandria database"}, "values": {"mean_charges_e": {"Ce": 2.51, "Zr": 2.77, "Ge": 2.47, "O": -1.28}, "mean_basin_volumes_Å3": {"Ce": 14.4, "Zr": 10.0, "Ge": 8.0, "O": 13.9}}, "ground_state": {"method": "r²SCAN", "program": "our DFT code", "energy_above_hull_meV_per_atom": 53, "magnetic_order": "none"}, "run_times": {"this_property": ["Our DFT code, r²SCAN single point with Bader charges (12 atoms, 256 k-points): 30 s on 4 vCPUs (Intel Xeon)."]}}